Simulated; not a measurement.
{"material": "amorphous In₃₈Zn₃₄Hf₂₈ oxide", "nominal_atomic_percent": {"Hf": 11.34, "In": 15.38, "O": 59.51, "Zn": 13.77}, "how_its_cells_were_made": "The learned potential PET-MAD-S 1.6 cooled 6 melts of about 102 atoms (starting temperature 3800 to 4400 K) at 85 to 250 K/ps, with its pressure corrected to DFT's, to 45% of their starting temperature, and then to 300 K in a few ps. VASP, in r²SCAN+rVV10 without spin, then relaxed each glass's atoms and volume at 0 K. Springs kept the hot anions from pairing. So fast a quench leaves more disorder than a real glass has, and the composition may really crystallise or unmix.", "cell": "Number 1 of 6. One cell's values scatter about the glass's.", "atoms_in_the_cell": {"Hf": 11, "In": 16, "O": 60, "Zn": 14}, "structure": {"method": "A learned potential's quench, last relaxed in r²SCAN+rVV10 by our DFT code.", "cubic_cell_side_angstrom": 10.898, "positions_angstrom": {"Hf": [[8.1, 3.32, 9.73], [4.7, 10.59, 6.9], [7.67, 3.44, 4.08], [4.7, 2.69, 8.99], [3.21, 5.62, 0.31], [3.65, 7.98, 8.49], [10.53, 8.78, 5.15], [2.12, 2.56, 6.44], [0.26, 10.58, 1.08], [7.04, 0.51, 0.57], [2.17, 10.85, 9.02]], "In": [[1.43, 5.86, 6.81], [4.83, 5.04, 6.3], [10.4, 5.67, 9.95], [5.44, 3.59, 1.23], [2.65, 4.42, 3.38], [5.23, 9.95, 3.5], [10.07, 0.93, 6.64], [8.46, 6.44, 7.5], [7.07, 2.02, 6.87], [1.16, 3.08, 9.49], [0.27, 6.88, 1.86], [5.55, 6.64, 3.16], [10.4, 3.21, 1.46], [8.19, 8.94, 2.67], [2.94, 8.83, 1.47], [10.65, 8.6, 8.64]], "O": [[8.3, 5.37, 9.27], [0.21, 0.76, 2.74], [4.57, 4.53, 9.96], [1.51, 4.94, 10.4], [4.9, 8.4, 1.9], [6.06, 2.72, 2.98], [9.19, 9.99, 1.1], [5.25, 0.42, 5.09], [0.41, 1.98, 5.39], [9.89, 5.33, 1.2], [2.95, 2.25, 4.45], [10.65, 6.51, 7.97], [10.05, 9.76, 6.92], [1.8, 8.89, 8.42], [0.66, 4.01, 2.93], [7.34, 4.06, 0.5], [6.55, 8.33, 4.05], [7.56, 7.52, 1.18], [4.06, 9.99, 8.87], [1.82, 4.44, 5.33], [8.96, 9.99, 4.34], [1.14, 3.91, 7.63], [6.56, 3.52, 8.47], [0.71, 1.33, 8.19], [3.9, 3.36, 7.23], [5.56, 7.54, 9.33], [0.12, 10.36, 9.86], [5.6, 1.17, 8.02], [3.15, 7.49, 10.53], [7.34, 5.39, 3.31], [10.59, 7.6, 10.7], [6.75, 9.81, 10.46], [8.84, 7.53, 5.81], [8.58, 1.56, 10.8], [8.41, 1.73, 5.3], [3.18, 9.86, 3.45], [8.55, 8.19, 8.85], [6.82, 10.69, 2.4], [2.29, 6.27, 2.05], [5.01, 5.67, 1.41], [8.77, 1.81, 8.12], [6.42, 6.06, 7.13], [10.08, 3.57, 10.02], [3.31, 3.43, 1.51], [9.84, 7.59, 3.34], [6.64, 9.85, 7.0], [3.37, 6.23, 7.53], [5.65, 1.84, 10.83], [2.41, 10.67, 0.39], [4.29, 5.48, 4.33], [9.14, 4.52, 5.16], [3.93, 8.76, 6.49], [1.13, 7.46, 5.47], [2.96, 1.91, 9.7], [8.89, 2.56, 2.74], [6.16, 3.38, 5.54], [0.67, 1.81, 0.37], [0.94, 8.89, 1.9], [2.9, 0.71, 7.11], [1.02, 10.15, 5.01]], "Zn": [[10.84, 3.78, 4.7], [6.07, 5.62, 9.04], [6.82, 9.05, 8.67], [7.98, 5.63, 1.39], [4.86, 2.2, 4.4], [5.85, 8.07, 0.27], [1.73, 0.72, 3.99], [9.94, 1.01, 9.52], [8.86, 6.23, 4.33], [2.66, 1.74, 0.83], [8.76, 8.41, 10.78], [7.56, 9.02, 5.64], [2.54, 8.88, 5.15], [9.38, 0.9, 3.68]]}}, "density": {"method": "The volume that VASP's r²SCAN+rVV10 gave after the learned potential's quench.", "known_error": "It was 4% from the measured density (root mean square) in 45 oxide glasses and dense films.", "g_per_cm3": 7.28}, "thermal_conductivity": {"method": "Calculated by the harmonic theory of Allen and Feldman, in r²SCAN+rVV10 without spin, by our plane-wave PAW DFT code. That relaxed the cell's atoms again at its volume, to 0.003 eV/Å, and found its force constants by perturbation theory, at 500 eV and Γ. They were interpolated to 4×4×4 wavevectors, with the long-ranged forces of the Born charges. A mode's diffusivity sums its couplings to the others by the heat flux, and we gave that sum's delta function a Gaussian's standard deviation of 0.97 meV, which is four spacings of the lower half of the modes. The modes have Bose–Einstein statistics, and the structure is frozen at every temperature. Anharmonicity, the long free paths of sound waves, any electrons' heat and a film's interfaces are left out.", "known_error": "It usually reads low, and it failed its check on films. For about 55 bulk oxide glasses at room temperature, it gave a median 0.8 of the measured value, and 0.65 to 1.1 for eight in ten. About a quarter of those were measured as diffusivities, which we multiplied by our own heat capacities. For 19 oxide and nitride films the median was 0.8 too, but that range was 0.5 to 1.6, and it predicted the changes between one laboratory's films no better than assuming none. In–Zn and In–Ga–Zn oxides read 0.45 to 0.75, and no oxide of Hf or Zr could be checked. Other temperatures are nearly unchecked, and the cold values can be much lower still, as Si₃N₄'s was at 100 K.", "at_300_k_w_per_m_k": 0.768, "along_x_y_and_z_at_300_k_w_per_m_k": [0.793, 0.754, 0.758], "by_temperature_w_per_m_k": {"100 K": 0.421, "150 K": 0.557, "200 K": 0.654, "250 K": 0.721, "300 K": 0.768, "400 K": 0.826, "500 K": 0.857, "600 K": 0.875}}, "dielectric_response": {"method": "Perturbation theory in r²SCAN+rVV10 by our DFT code, on a shifted 2×2×2 mesh, with the ions' part from the harmonic modes at Γ. One soft mode can dominate that part in a cell.", "known_error": "These weren't themselves checked against measurements. In 356 oxide cells both constants were a median 2% above those of a method in VASP, whose static constant erred by about 25% against measured oxides. That one was 1.6 to 1.8 times too high for five of nine films with much La or Zr, and only 0.4 to 0.6 of the four highest measured constants, those of Nb₂O₅, SrTa₂O₆, LaLuO₃ and a bismuth borate.", "electronic_dielectric_constant": 4.24, "static_dielectric_constant": 17.1, "mean_born_charges_e": {"Hf": 4.89, "In": 3.31, "O": -2.28, "Zn": 2.14}}, "notes_on_the_results": {"remarks": ["1 of the 6 melts showed Bragg peaks at first, and ended amorphous only when cooled again, faster."]}, "run_times": ["r²SCAN+rVV10 relaxation, perturbation theory with a field and Allen–Feldman sums in our DFT code (101 atoms): 793 s on 16 vCPUs (AMD EPYC)."]}